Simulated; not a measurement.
{"formula": "NaBaLaBr6", "space_group": "P-31c", "property": "band gap", "method": {"name": "HSE06, without phonons or spin–orbit coupling, but for the values that name the coupling", "program": "dft"}, "notes": ["HSE06's band edges were sought on its k-mesh, at points where the ground state's bands lie at or near their edges, and where its own levels pointed to a narrower gap. So a place that symmetry doesn't fix is usually taken from those bands, and is only rough.", "The change that spin–orbit coupling makes to the gap is from HSE06 made self-consistent with it.", "Coordinates of k are in the reciprocal axes of the conventional cell."], "structure": {"cell": {"a": 7.496, "c": 13.727}, "sites": [["Na", "2c", "1/3", "2/3", 0.25], ["Ba", "2b", 0, 0, 0], ["La", "2d", "2/3", "1/3", 0.25], ["Br", "12i", -0.0018, 0.3573, 0.6284]], "relaxed_in": "r²SCAN+rVV10", "starting_structure": "a calculated one from the Alexandria database"}, "values": {"band_gap_eV": 5.61, "gap_type": "indirect", "valence_top_at": "near k = (0.2, 0, 0)", "conduction_bottom_at": "M", "least_direct_gap_eV": 5.67, "least_direct_gap_at": "M", "band_gap_with_spin_orbit_eV": 5.49, "valence_top_with_spin_orbit_at": "Γ", "least_direct_gap_with_spin_orbit_eV": 5.6}, "ground_state": {"method": "r²SCAN+rVV10", "program": "dft", "energy_above_hull_meV_per_atom": 87, "band_gap_eV": 4.47, "magnetic_order": "none"}, "notes_on_the_results": {"notes": ["At their nearest, the two edges' k-points lie 0.29 Å⁻¹ apart."], "on_the_method": {"known_error": "In our tests on ten ionic halides to which it gave 4 to 6 eV, HSE06 was 1.1 to 2.6 eV narrower than the measured band gap."}}, "run_times": {"this_property": ["HSE06 single point with band energies (18 atoms, 12 k-points, bands at 4 k-points): 33 s on 16 vCPUs (Intel Xeon).", "r²SCAN+SOC single point with band energies (18 atoms, 12 k-points, with a search for the band edges over many further k-points): 24 s on 16 vCPUs (Intel Xeon).", "HSE06+SOC single point with band energies (18 atoms, 12 k-points, bands at 1 k-point): 2.3 min on 32 vCPUs (Intel Xeon).", "r²SCAN single point, 2 runs (18 atoms): 10 s (18 k-points) and 29 s (75 k-points) on 4 vCPUs (Intel Xeon).", "r²SCAN single point with band energies, 2 runs (18 atoms, 18 k-points): 8 s (bands at 30 k-points) and 9 s (bands at 19 k-points) on 16 vCPUs.", "Together these used 96 vCPU-minutes."]}}